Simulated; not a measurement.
{"formula": "TiNi2Cu", "space_group": "Pmmn", "property": "surface energy and work function", "of": {"face": "(0 1 0)", "termination": "half a plane of Ni, with TiCu at 1.29 Å beneath it as cut"}, "method": {"name": "r²SCAN on a slab", "program": "dft", "known_error": "In our r²SCAN tests, work functions were 0.2 eV too low on average and up to 0.7 (37 faces of 16 crystals), and five elements' mean surface energies within 21% of measurement; compounds' are untested."}, "notes": ["The slab has no spin, so any moment that Ni would take up at the face is left out.", "The surface stress is rough: in our test on one face of a metal, it went from 0.8 to 1.9 N/m with the mesh and the thickness.", "The cut leaves half of one plane on each side, and a face that ends in a whole plane can have very different values.", "The cut breaks 21.8 Ni–Cu (2.48 to 2.61 Å), 21.8 Ti–Ni (2.52 to 2.55 Å), 10.9 Ni–Ni (2.56 to 2.58 Å) and 10.9 Ti–Cu (2.57 Å) bonds per nm², for the two new faces together.", "The slab is bare and stoichiometric. A learned potential (PET-OMat) chose its cut and starting positions, from which r²SCAN relaxed it. A reconstruction may have been missed, and no other thickness was tried.", "The remaining notes are on the crystal's structure and ground state.", "A real form can lie above another if it is made at high pressure or temperature. DFT can also misrank two forms, as r²SCAN puts rutile above anatase, and hcp Co above bcc."], "values": {"surface_energy_J_per_m2": 2.51, "work_function_eV": 4.27, "tensile_surface_stress_averaged_over_directions_N_per_m": 1.8, "outer_atoms_move_out_from_slab_middle_A": {"Ni": -0.26}}, "structure": {"origin_choice": 2, "cell": {"a": 4.189, "b": 5.14, "c": 4.382}, "sites": [["Ti", "2a", 0.25, 0.25, 0.1694], ["Ni", "4e", 0.25, 0.0012, 0.6737], ["Cu", "2b", 0.25, 0.75, 0.1918]], "relaxed_in": "r²SCAN", "starting_structure": "a calculated one from the Materials Project", "slab": {"atoms": 48, "thickness_A": 15.4, "surface_cell": {"a": 4.19, "b": 8.76, "gamma": 90.0}}}, "ground_state": {"method": "r²SCAN", "program": "dft", "energy_above_hull_meV_per_atom": 23, "magnetic_order": "none"}, "notes_on_the_results": {"notes": ["Another cut of this face gives 2.57 J/m², as the mean of its two sides.", "The remaining notes are on the crystal's structure and ground state.", "Another structure of this formula, one from the Materials Project in space group I4/mmm, lies 14 meV per atom below the crystal."]}, "run_times": {"this_property": ["The learned potential PET-OMat, first guess at the structure, which DFT may not use (8 atoms): 9 s on 4 vCPUs (AMD EPYC).", "The learned potential PET-OMat, screening and relaxations of candidate slabs, 3 runs (at most 112 atoms): from 19 s (1 face) to 1.8 min (12 faces) on 16 vCPUs (AMD EPYC), summing to 2.7 min.", "r²SCAN relaxation in a fixed cell, 5 runs (cell with vacuum): from 21 s (24 atoms, 72 k-points, 4 steps) to 78 s (48 atoms, 45 k-points, 5 steps) on 16 vCPUs (AMD EPYC), summing to 3.3 min.", "r²SCAN single point, 9 runs: from 14 s (8 atoms, 2,145 k-points) to 71 s (48 atoms, 91 k-points, cell with vacuum) on 16 vCPUs (AMD EPYC), summing to 5.0 min.", "Together these used 2.9 vCPU-hours.", "These runs were for 5 cuts of its faces together."]}}